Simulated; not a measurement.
{"formula": "BaSn2O3", "space_group": "Pnna", "property": "Bader charges", "method": {"name": "r²SCAN, with Bader's analysis of the density", "program": "our DFT code", "known_error": "In our tests on over 100 crystals, our DFT code's and VASP's mean charges of an element differed by 0.01 e in the median, and by about 0.3 e at most, in perchlorates, where our DFT code's match a calculation with all the electrons."}, "notes": ["A Bader charge is not an oxidation state: in a salt it's usually smaller, and in an alloy it also counts how the atoms share the space.", "Our own script averages the atoms' charges, and gives any maximum of the density on a bond between two like atoms of a non-metal or metalloid to those atoms.", "The values leave out spin–orbit coupling.", "The remaining notes are on the crystal's structure and ground state.", "The gap in r²SCAN is typically 20 to 30% too narrow, by our tests."], "caution": "The crystal's structure or ground state is in some doubt; see the notes after the results.", "values": {"mean_charges_e": {"Ba": 1.6, "Sn": 1.25, "O": -1.37}, "mean_basin_volumes_Å3": {"Ba": 26.1, "Sn": 25.4, "O": 16.3}}, "structure": {"cell": {"a": 11.06, "b": 8.102, "c": 5.609}, "sites": [["Ba", "4d", 0.2363, 0.25, 0.25], ["Sn", "8e", 0.0738, 0.0062, 0.744], ["O", "4d", 0.6259, 0.25, 0.25], ["O", "8e", 0.1045, 0.5218, 0.1219]], "relaxed_in": "r²SCAN", "starting_structure": "a calculated one from the Open Quantum Materials Database"}, "ground_state": {"method": "r²SCAN", "program": "our DFT code", "energy_above_hull_meV_per_atom": 101, "magnetic_order": "none"}, "notes_on_the_results": {"notes": ["The remaining notes are on the crystal's structure and ground state.", "Another structure of this formula, one from OQMD in space group C2/c, lies 17 meV per atom below the crystal."]}, "run_times": {"this_property": ["Our DFT code, r²SCAN single point with Bader charges (24 atoms, 90 k-points): 17 s on 16 vCPUs (AMD EPYC)."]}}